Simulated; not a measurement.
{"formula": "KLiSO4", "space_group": "P31c", "property": "elastic stiffness", "method": {"name": "r²SCAN, from the stresses under strains of about 1% with the atoms relaxed, at 0 K", "program": "dft", "known_error": "In our tests of r²SCAN on semiconductors and insulators without moments, the bulk modulus was typically 6% from the measured one (167 crystals), and the shear modulus 4%, mostly too high (57)."}, "notes": ["The constants are the independent ones, in Voigt's notation, with x along a and y in the plane of a and b.", "The first three moduli are a polycrystal's, as Hill's means of Reuss's and Voigt's bounds, and they give the sound speeds and the Debye temperature. The hydrostatic bulk modulus is a single crystal's, in the limit of zero pressure. The minimum conductivity is Cahill's estimate of what vibrations alone would carry in the same solid fully disordered, at high temperature, and isn't the crystal's.", "An elastically stable crystal can still have unstable vibrations.", "The remaining notes are on the crystal's structure and ground state.", "The gap in r²SCAN is typically 20 to 30% too narrow, by our tests."], "caution": "Some of these results are doubtful; see the notes after them.", "structure": {"cell": {"a": 5.11, "c": 8.706}, "sites": [["K", "2a", 0, 0, 0], ["Li", "2b", "1/3", "2/3", 0.1872], ["S", "2b", "1/3", "2/3", 0.7984], ["O", "2b", "1/3", "2/3", 0.9685], ["O", "6c", 0.0575, 0.3945, 0.7432]], "relaxed_in": "r²SCAN", "starting_structure": "a calculated one from the Materials Project"}, "values": {"bulk_modulus_GPa": 39.6, "shear_modulus_GPa": 12.1, "young_modulus_GPa": 32.9, "poisson_ratio": 0.36, "elastically_stable": true, "elastic_constants_GPa": {"C11": 50.7, "C12": 38.3, "C13": 24.4, "C33": 83.1, "C44": 22.4, "C15": 7.0}, "density_g_per_cm3": 2.4, "hydrostatic_bulk_modulus_GPa": 39.4, "bulk_modulus_bounds_GPa": [39.4, 39.9], "shear_modulus_bounds_GPa": [7.5, 16.7], "universal_anisotropy_index": 6.2, "bulk_over_shear_modulus": 3.28, "young_moduli_along_x_y_z_GPa": [14.5, 14.5, 69.7], "linear_compressibilities_along_x_y_z_per_TPa": [9.46, 9.46, 6.48], "longitudinal_sound_speed_km_per_s": 4.82, "transverse_sound_speed_km_per_s": 2.24, "mean_sound_speed_km_per_s": 2.53, "debye_temperature_K": 312, "minimum_lattice_thermal_conductivity_W_per_m_K": 0.89}, "measured": ["Measured on LiKSO4 (P63): density 2.393 g/cm³ (293 K).", "Measured on LiKSO4 (P63): density 2.393 g/cm³."], "ground_state": {"method": "r²SCAN", "program": "dft", "energy_above_hull_meV_per_atom": 0, "magnetic_order": "none"}, "notes_on_the_results": {"notes": ["The crystal is so anisotropic that its polycrystal's shear modulus, and what follows from that, is only a rough guide."]}, "run_times": {"this_property": ["r²SCAN relaxation in a fixed cell for the elastic constants, 5 runs (14 atoms, 144 k-points): from 9 s (2 steps) to 28 s (8 steps) on 16 vCPUs (AMD EPYC), summing to 1.7 min."]}}